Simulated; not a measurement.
{"series": "the O 1s line of O that is bonded to two Zr and one Ti at an interface, from that of the amorphous ZrO₂ there, by the stack", "what_changes": "the stack, and the atom's own place and strain", "about": "These values are gathered from the members' own records, and the series may have further members that aren't given here. A pair of members is compared in the methods that have both. The methods disagree on it if two put it in opposite orders, each by more than any stated margin, and it's otherwise too close to tell if one is within that margin. Signs are counted likewise. A percentage is null where the mean size is within the margin. Agreement between methods doesn't show that they're right.", "quantities": [{"quantity": "its shift, in eV", "methods_and_checks": ["XPS binding energies by ΔSCF in VASP 6.6.1, with plane waves to 420 eV and PAW potentials, in the meta-GGA r²SCAN, the meta-GGA LAK and the GGA PBEsol, each self-consistent. A binding energy is the total energy with one core electron taken from one atom, less the ground state's, with the atoms held. The valence electrons relax about the hole. The hole is spherical and has no spin, and the other core electrons are frozen, so there are no multiplets, spin–orbit splittings, satellites or widths. The structures were relaxed beforehand in our DFT code's r²SCAN. The runs have the one k-point (¼, ¼, 0), 0.2 eV of Gaussian smearing and no spin. The electron goes to the Fermi level, so the cell stays neutral. The hole's periodic images are removed by this study's own model of a Gaussian charge between grounded plates, with the oxide's calculated optical permittivity. The metal's electrons screen the hole, partly on its own atom, whose gain is counted in the bands within about 1 eV of the Fermi level. Holes are made only in the metal and within about 5.5 Å of it, since in so small a cell a further one and its images can pull the oxide's conduction band down to the Fermi level. Each binding energy is calculated as a difference from the same line in a gas, and put on an absolute scale by the measured O 1s at 539.9 eV in H₂O (as given in Huang, J. Chem. Theory Comput., 20, 7990, 2024). A shift uses no measured value. Against measurements, this study's HSE06 values (r²SCAN's at metals) were off on average by 0.32 eV (28.4%) in 55 shifts of atoms at interfaces or defects (with the right sign in 50 of the 51 of 0.3 eV or more), 0.33 eV (12.1%) in 16 shifts between layers (with the right sign in 16 of the 16 of 0.3 eV or more) and 0.42 eV (42% of a typical shift of 1 eV) in 38 lines counted from another element's or from a metal's Fermi level. Our marks are 25% with nine right signs in ten for each of the first two groups, and 0.5 eV for the third. By those, the first misses. Without GeO₂'s values, whose miss led us to change Ge's PAW file, the first group was 0.29 eV (26.6%) off, and the first misses. 49 more measured values have no calculated one. A measured peak's assignment to a bonding is itself often inferred, and some were measured on another shell, as Ga's and Ge's 3d. Of the shifts in the first two groups, O's 12 were 0.50 eV (32.1%) off. As a test of the frozen core, HSE06's shifts between gas molecules were set against all-electron ΔSCF in PySCF: O 1s was, on average over 15 shifts, 0.02 eV (1%) off. Each value is one atom's, in one small model, and atoms of one bonding differ by a few tenths of an eV in a glass. The core is frozen but for the hole."], "members": [{"member": "O230 in a stack of amorphous ZrO₂ between TiN(001) electrodes with 5.2 more O per nm², 2.0 Å into the amorphous ZrO₂ from the electrode's outer plane at interface 2", "note": "At a gate the oxide's mean line has the screening of up to three holes, which the metal screens unevenly, so it's uncertain by a few tenths of an eV.", "r²SCAN": 0.1, "LAK": 0.13, "PBEsol": 0.06}, {"member": "O254 in a stack of amorphous ZrO₂ between TiN(001) electrodes, 2.0 Å into the amorphous ZrO₂ from the electrode's outer plane at interface 2", "note": "At a gate the oxide's mean line has the screening of up to three holes, which the metal screens unevenly, so it's uncertain by a few tenths of an eV.", "r²SCAN": -0.38, "LAK": -0.36, "PBEsol": -0.36}], "agreement": {"margin": 0.1, "all methods": {"on_each_member's_sign": {"agree": 1, "disagree": 0, "too_close_to_tell": 1}, "on_each_pair's_order": {"agree": 1, "disagree": 0}}, "LAK against r²SCAN": {"on_each_member's_sign": {"agree": 1, "disagree": 0, "too_close_to_tell": 1}, "on_each_pair's_order": {"agree": 1, "disagree": 0}, "mean_difference": 0.025, "mean_absolute_difference_as_percent_of_the_mean_size": 10.4, "mean_absolute_difference_in_changes_between_members_as_percent_of_their_mean_size": 2.1}, "PBEsol against r²SCAN": {"on_each_member's_sign": {"agree": 1, "disagree": 0, "too_close_to_tell": 1}, "on_each_pair's_order": {"agree": 1, "disagree": 0}, "mean_difference": -0.01, "mean_absolute_difference_as_percent_of_the_mean_size": 12.5, "mean_absolute_difference_in_changes_between_members_as_percent_of_their_mean_size": 12.5}}}]}